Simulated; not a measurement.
{"formula": "BPBr6", "space_group": "Pnma", "property": "Bader charges", "method": {"name": "r²SCAN+rVV10, with Bader's analysis of the density", "program": "our DFT code", "known_error": "In our tests on over 100 crystals, our DFT code's and VASP's mean charges of an element differed by 0.01 e in the median, and by about 0.3 e at most, in perchlorates, where our DFT code's match a calculation with all the electrons."}, "notes": ["Sites are numbered by element in the order of the structure's list, and are given only where an element's atoms differ by 0.05 e or more.", "A Bader charge is not an oxidation state: in a salt it's usually smaller, and in an alloy it also counts how the atoms share the space.", "Our own script averages the atoms' charges, and gives any maximum of the density on a bond between two like atoms of a non-metal or metalloid to those atoms.", "The remaining notes are on the crystal's structure and ground state.", "In a crystal of molecules, the gap in r²SCAN+rVV10 was typically 35 to 45% narrower than by G₀W₀ in our tests."], "values": {"mean_charges_e": {"B": 1.48, "P": 0.84, "Br": -0.39}, "charges_of_unlike_sites_e": {"Br1": -0.54, "Br2": -0.23, "Br3": -0.23, "Br4": -0.55}, "mean_basin_volumes_Å3": {"B": 4.3, "P": 12.8, "Br": 35.9}}, "structure": {"cell": {"a": 12.113, "b": 11.001, "c": 6.985}, "sites": [["B", "4c", 0.1472, 0.25, 0.0715], ["P", "4c", 0.1025, 0.25, 0.7966], ["Br", "4c", 0.0035, 0.25, 0.2123], ["Br", "4c", 0.2417, 0.25, 0.6017], ["Br", "8d", 0.0045, 0.0906, 0.729], ["Br", "8d", 0.2343, 0.0983, 0.1048]], "relaxed_in": "r²SCAN+rVV10", "starting_structure": "a calculated one from the Materials Project"}, "ground_state": {"method": "r²SCAN+rVV10", "program": "our DFT code", "energy_above_hull_meV_per_atom": 0, "magnetic_order": "none"}, "run_times": {"this_property": ["Our DFT code, r²SCAN+rVV10 single point with Bader charges (32 atoms, 54 k-points): 26 s on 16 vCPUs (AMD EPYC)."]}}